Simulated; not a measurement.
{"formula": "C6H4Au2Cl6N2S2", "space_group": "C2/c", "property": "effective masses", "method": {"name": "r²SCAN+rVV10 without spin–orbit coupling or phonons, as the bare bands' conductivity masses, averaged over each edge's carriers at 300 K", "program": "The DFT code and BoltzTraP2 26.3.1"}, "notes": ["A carrier's mass is the harmonic mean over directions.", "The distance to the next band is the least at one k-point, among the states within 0.1 eV of the edge.", "Spin–orbit coupling on its heavy atoms can change the masses markedly.", "Coordinates of k are in the reciprocal axes of the conventional cell."], "caution": "The crystal's structure or ground state is in some doubt; see the notes after the results.", "values": {"electron_mass_mₑ": 3.4, "electron_masses_by_direction_mₑ": {"at 19° from the normal to the bc plane": 1.4, "along b": 8.0, "at 19° from c": 24}, "electron_density_of_states_mass_mₑ": 5.0, "effective_density_of_conduction_states_at_300_K_per_cm3": 2.8e+20, "conduction_bottom_at": "Γ", "distance_to_the_next_conduction_band_eV": 0.0, "hole_mass_mₑ": 7.1, "hole_masses_by_direction_mₑ": {"at 15° from [101]": 3.3, "at 23° from [10−1]": 10, "along b": 39}, "hole_density_of_states_mass_mₑ": 6.7, "effective_density_of_valence_states_at_300_K_per_cm3": 4.3e+20, "valence_top_at": "zone-boundary point k = (0, 1, 0)", "distance_to_the_next_valence_band_eV": 0.0}, "structure": {"cell": {"a": 9.18, "b": 16.217, "c": 10.536, "beta": 94.53}, "sites": [["Au", "4c", 0.25, 0.25, 0], ["Au", "4e", 0, 0.2428, 0.25], ["C", "8f", 0.0737, 0.0702, 0.2788], ["C", "8f", 0.1654, 0.0078, 0.3186], ["C", "8f", 0.2292, 0.3553, 0.648], ["N", "8f", 0.136, 0.1473, 0.2999], ["H", "8f", 0.1448, 0.0577, 0.8172], ["H", "8f", 0.1626, 0.3014, 0.6252], ["S", "8f", 0.1713, 0.4531, 0.62], ["Cl", "8f", 0.0314, 0.1882, 0.9336], ["Cl", "8f", 0.1501, 0.3768, 0.9508], ["Cl", "8f", 0.1661, 0.3407, 0.3154]], "relaxed_in": "r²SCAN+rVV10", "starting_structure": "a measured one from the Crystallography Open Database"}, "ground_state": {"method": "r²SCAN+rVV10", "program": "dft", "energy_above_hull_meV_per_atom": 163, "magnetic_order": "none"}, "notes_on_the_results": {"notes": ["The remaining notes are on the crystal's structure and ground state.", "In our tests on crystals of molecules, so narrow a gap in r²SCAN+rVV10 was typically 25 to 40% narrower than HSE06's."], "on_the_method": {"known_error": "We have no test on crystals of molecules or on bands as narrow as its electrons' and holes', whose masses depend strongly on the functional, and whose real carriers often hop as small polarons."}}, "run_times": {"this_property": ["r²SCAN+rVV10 single point with band energies, 6 runs (44 atoms, 18 k-points): from 51 s (bands at 320 k-points) to 95 s (bands at 125 k-points) on 16 vCPUs, summing to 6.5 min.", "BoltzTraP2, band interpolation and Boltzmann transport (44 atoms, 7 bands, 557 irreducible k-points): 11 s on 4 vCPUs (Intel Xeon).", "Together these used 1.7 vCPU-hours."]}}